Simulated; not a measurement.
{"formula": "Sc4IrPt5", "space_group": "C2/m", "property": "Bader charges", "method": {"name": "r²SCAN, with Bader's analysis of the density", "program": "our DFT code", "known_error": "In our tests on over 100 crystals, our DFT code's and VASP's mean charges of an element differed by 0.01 e in the median, and by about 0.3 e at most, in perchlorates, where our DFT code's match a calculation with all the electrons."}, "notes": ["Sites are numbered by element in the order of the structure's list, and are given only where an element's atoms differ by 0.05 e or more.", "A Bader charge is not an oxidation state: in a salt it's usually smaller, and in an alloy it also counts how the atoms share the space.", "Our own script averages the atoms' charges, and gives any maximum of the density on a bond between two like atoms of a non-metal or metalloid to those atoms.", "Electrons between the atoms, as in an electride, count as an atom's unless the density has a maximum there.", "The values leave out spin–orbit coupling."], "values": {"mean_charges_e": {"Sc": 1.68, "Ir": -1.03, "Pt": -1.13}, "charges_of_unlike_sites_e": {"Pt1": -0.71, "Pt2": -1.2, "Pt3": -1.29}, "mean_basin_volumes_Å3": {"Sc": 9.6, "Ir": 21.2, "Pt": 21.8}}, "structure": {"cell": {"a": 13.197, "b": 4.708, "c": 5.574, "beta": 102.75}, "sites": [["Sc", "4i", 0.1888, 0, 0.3141], ["Sc", "4i", 0.4094, 0, 0.1644], ["Ir", "2a", 0, 0, 0], ["Pt", "2c", 0, 0, 0.5], ["Pt", "4i", 0.2028, 0, 0.8346], ["Pt", "4i", 0.3876, 0, 0.6465]], "relaxed_in": "r²SCAN", "starting_structure": "a calculated one from the Alexandria database"}, "ground_state": {"method": "r²SCAN", "program": "our DFT code", "energy_above_hull_meV_per_atom": 80, "magnetic_order": "none"}, "run_times": {"this_property": ["Our DFT code, r²SCAN single point with Bader charges (10 atoms, 576 k-points): 14 s on 16 vCPUs (AMD EPYC)."]}}